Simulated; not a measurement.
{"property": "how strain changes a hop's barrier", "host": "α-Al2O3", "formula": "Al2O3", "defect": "an interstitial Be", "symbol": "Be_i", "method": "Plane-wave PAW DFT, in a supercell of 190 sites with one k-point away from Γ, Gaussian smearing of 0.01 eV and no symmetry, at 0 K and without vibrations, dispersion or spin–orbit coupling. The starts are the lowest form and the highest saddle of the lowest path for long-range travel that a search with elastic bands had found in r²SCAN, without strain and with an older build. r²SCAN relaxed the atoms to 0.005 eV/Å without strain, and to 0.01 at each strain of the series. The saddle, to twice those forces, came from a minimum-mode search that tested its curvature and order once but not its ends, and was mostly followed by relaxations across that mode and our own Newton steps along it. HSE06 and PBEsol each moved the atoms again, without strain. Each method has its own lattice and elastic constants, and its cutoff's middle is 570 eV in r²SCAN, 510 eV in HSE06 and 510 eV in PBEsol. Each relaxed cell was searched for lower electronic states. A strained one starts from the unstrained structure and magnetic order, so another form may come lower under strain. Dipoles come from the stress less the perfect supercell's, averaged over the defect's own symmetry. Charged formation energies have Kumagai and Oba's correction, with r²SCAN's static permittivity and its slope in the strain. Their dipoles take the band edge's own slope, in place of the program's estimated offset. A barrier is a plain difference of energies.", "known_error": "This kind missed its check against measurements. The main methods missed five measured migration volumes, all small, by 93% of their mean size on average. Only one was in a host with a gap, germanium, where r²SCAN has the right sign but over twice the size. No saddle's anisotropy was checked. A migration volume can depend on the supercell's size, mostly in oxides and Ge. In r²SCAN a larger supercell changed 13 of 77 migration volumes by over 10% and 0.5 Å³, with a median of 19% among those. Ten of them were among the 32 in oxides, and two among the five in Ge.", "definitions": "Strain and stress are positive in tension. The conventional cell's a lies along x and its b in the plane of x and y, and tensors are listed as xx, yy, zz, yz, xz and xy. The elastic dipole is minus the formation energy's slope in the strain, with the atoms' chemical potentials fixed. The relaxation volume is that energy's slope in the pressure, where 1 Å³ is 6.24 meV/GPa. It's the crystal's change of volume at a fixed number of sites. An atom's listed neighbours are only its nearest, and may leave out bonds that are over about a tenth longer. A charged defect's values depend on where its electrons go, and have the Fermi level tied to the valence band's top unless they name the conduction band. Where a strain splits either edge, dipoles and slopes take its mean. The barrier is the saddle's energy over the lowest form's, which needn't lie beside it, and leaves out the defect's formation. The migration dipole is the saddle's less the mean over the lowest form's orientations, and a positive migration volume means that pressure raises the barrier. Under biaxial strain the crystal is a film on the named plane with a free face, and under uniaxial stress a bar along the named direction with free sides, both by linear elasticity. Slopes are for the printed orientation under each equivalent plane or direction. The series takes at each sign the one that lowers the energy most, as if the defect could turn, and does so for the form and the saddle separately, so it gives the easiest copy of this hop, which needn't be enough for long-range travel. The barrier's slopes hold only while a strain splits the lowest form's orientations by less than kT.", "notes": ["This charge needn't be the stable one at a given Fermi level.", "The series changes the barrier by more than the margin at which the search met another form. No such rival was strained, so at the larger strains this needn't be the barrier to travel."], "host_crystal": {"space_group": "R-3c", "a_b_c_Å": {"r²SCAN": [4.759, 4.759, 12.996], "HSE06": [4.753, 4.753, 12.98], "PBEsol": [4.774, 4.774, 13.014]}, "volume_per_atom_Å3": {"r²SCAN": 8.5, "HSE06": 8.46, "PBEsol": 8.56}, "bulk_modulus_GPa": {"r²SCAN": 255, "HSE06": 258, "PBEsol": 242}, "elastic_constants_in_r²SCAN_GPa": {"C11": 499, "C12": 162, "C13": 119, "C14": 22, "C24": -22, "C33": 503, "C44": 150, "C56": 22, "C66": 168}, "band_gap_eV": {"r²SCAN": 7.15, "HSE06": 8.17, "PBEsol": 6.04}, "gap_under_pressure_meV_per_GPa": {"r²SCAN": 49.6, "HSE06": 51.3, "PBEsol": 49.4}}, "lowest_form": {"charge": 2, "net_spin_μB": 0, "structure_in_r²SCAN": {"point_group_within_0.1_Å": "-3", "in_words": "One Be lies between the sites, with 6 O at 1.84 Å and 2 Al at 2.19 Å.", "nearest_atoms_Å": ["Be 0.00 0.00 0.00", "O 1.52 0.07 1.04", "O -1.52 -0.07 -1.04", "O -0.70 -1.35 1.04", "O -0.82 1.28 1.04", "O 0.82 -1.28 -1.04", "O 0.70 1.34 -1.04", "Al 0.00 0.00 2.19", "Al 0.00 0.00 -2.19"]}, "Bader_charges_and_volumes_in_r²SCAN": "Be +1.77 e and 1.4 Å³; the perfect host's Al +2.60 e and 3.1 Å³; the perfect host's O -1.73 e and 12.1 Å³", "elastic_dipole_eV": {"r²SCAN": [-3.6, -3.6, 29.4, 0.0, 0.0, 0.0], "HSE06": [-4.0, -4.0, 28.9, 0.0, 0.0, 0.0], "PBEsol": [-3.4, -3.4, 28.9, 0.0, 0.0, 0.0]}, "relaxation_volume_Å3": {"r²SCAN": 5.1, "HSE06": 4.8, "PBEsol": 5.4}, "relaxation_volume_with_the_Fermi_level_at_the_conduction_band_Å3": {"r²SCAN": 21.0, "HSE06": 21.2, "PBEsol": 21.2}}, "saddle": {"charge": 2, "net_spin_μB": 0, "structure_in_r²SCAN": {"point_group_within_0.1_Å": "2", "in_words": "One Be lies between the sites, with 3 O at 1.52 to 1.53 Å and 2 Al at 2.09 Å. The host's other largest moves are Al by 0.33 Å and Al by 0.33 Å.", "nearest_atoms_Å": ["Be 0.00 0.00 0.00", "O -0.76 -1.32 0.00", "O -0.67 1.37 0.05", "O 1.52 0.10 -0.05", "Al -1.82 0.09 1.03", "Al 0.99 -1.53 -1.03"]}, "Bader_charges_and_volumes_in_r²SCAN": "Be +1.73 e and 1.2 Å³", "elastic_dipole_eV": {"r²SCAN": [11.6, 6.6, 25.4, 3.1, -5.4, -4.3], "HSE06": [11.3, 6.4, 24.8, 3.1, -5.4, -4.3], "PBEsol": [11.2, 6.6, 24.7, 3.0, -5.1, -4.0]}, "relaxation_volume_Å3": {"r²SCAN": 9.4, "HSE06": 9.1, "PBEsol": 9.7}, "relaxation_volume_with_the_Fermi_level_at_the_conduction_band_Å3": {"r²SCAN": 25.3, "HSE06": 25.5, "PBEsol": 25.5}}, "hop": {"largest_moves_between_its_ends": "Be by (-2.4, 1.4, -2.2) Å", "barrier_eV": {"r²SCAN": 1.69, "HSE06": 1.69, "PBEsol": 1.67}, "migration_dipole_eV": {"r²SCAN": [15.2, 10.3, -4.1, 3.1, -5.4, -4.3], "HSE06": [15.3, 10.4, -4.1, 3.1, -5.4, -4.3], "PBEsol": [14.6, 9.9, -4.1, 3.0, -5.1, -4.0]}, "migration_volume_Å3": {"r²SCAN": 4.2, "HSE06": 4.2, "PBEsol": 4.2}, "slopes_of_the_barrier": {"meV_per_%_of_biaxial_strain": {"(0 0 1)": {"r²SCAN": -274, "HSE06": -277, "PBEsol": -265}}, "meV_per_%_of_strain_under_uniaxial_stress": {"[1 0 0], [0 1 0]": {"r²SCAN": -123, "HSE06": -123, "PBEsol": -118}, "[1 1 0]": {"r²SCAN": -44, "HSE06": -45, "PBEsol": -43}}}, "classical_rates_with_an_assumed_prefactor_of_1e13_per_s": {"at_400_°C": {"log10_of_hops_per_s": {"r²SCAN": 0.3, "HSE06": 0.4, "PBEsol": 0.5}, "factor_at_1_GPa_of_pressure": {"r²SCAN": 0.63, "HSE06": 0.63, "PBEsol": 0.63}, "range_of_the_methods_in_decades": 0.2}, "at_1000_°C": {"log10_of_hops_per_s": {"r²SCAN": 6.3, "HSE06": 6.3, "PBEsol": 6.4}, "factor_at_1_GPa_of_pressure": {"r²SCAN": 0.79, "HSE06": 0.79, "PBEsol": 0.79}, "range_of_the_methods_in_decades": 0.1}}}, "agreement_of_the_methods": "Each of the defect's volumes and slopes has 3 methods. Of the 8 that aren't close to zero, they agree on every sign, and their range is a median 4% of the largest size.", "series_in_r²SCAN": {"hydrostatic_pressure": {"volume_change_%": [-1.5, 0.0, 1.5], "pressure_GPa": [3.96, 0.0, -3.71], "lowest_form": {"mean_distance_from_Be_to_its_6_nearest_O_Å": [1.831, 1.838, 1.845]}, "saddle": {"mean_distance_from_Be_to_its_3_nearest_O_Å": [1.522, 1.527, 1.531]}, "barrier_eV": [1.794, 1.692, 1.591]}, "biaxial_strain_on_(0 0 1)": {"strain_%": [-2.0, -1.0, 0.0, 1.0, 2.0], "stress_GPa": [-12.97, -6.27, 0.0, 5.85, 11.31], "volume_change_per_unit_strain": 1.53, "lowest_form": {"mean_distance_from_Be_to_its_6_nearest_O_Å": [1.819, 1.829, 1.838, 1.847, 1.857]}, "saddle": {"mean_distance_from_Be_to_its_3_nearest_O_Å": [1.507, 1.517, 1.527, 1.536, 1.546]}, "barrier_eV": [2.231, 1.964, 1.692, 1.416, 1.135]}, "uniaxial_stress_along_[1 0 0]_unless_another_is_named": {"strain_%": [-1.0, 0.0, 1.0], "stress_GPa": [-4.31, 0.0, 4.23], "volume_change_per_unit_strain": 0.54, "lowest_form": {"mean_distance_from_Be_to_its_6_nearest_O_Å": [1.835, 1.838, 1.841]}, "saddle": {"direction": ["[1 1 0]", null, "[1 0 0]"], "mean_distance_from_Be_to_its_3_nearest_O_Å": [1.523, 1.527, 1.53]}, "barrier_eV": [1.735, 1.692, 1.566]}}, "run_times": ["r²SCAN relaxation and search for lower states of the perfect supercell, in the DFT code (190 atoms): 118 s on 8 vCPUs (AMD EPYC).", "r²SCAN relaxation and search for lower states, in the DFT code (191 atoms): 120 s on 8 vCPUs (AMD EPYC).", "r²SCAN relaxations and searches for lower states under strain of the perfect supercell, in the DFT code, 4 runs (190 atoms): 191 to 291 s each on 8 vCPUs (AMD EPYC).", "r²SCAN relaxations and searches for lower states under strain, in the DFT code (191 atoms): 978 s on 8 vCPUs (AMD EPYC).", "r²SCAN saddle search and search for lower states, in the DFT code (191 atoms): 688 s on 8 vCPUs (AMD EPYC).", "r²SCAN saddle searches and searches for lower states under strain, in the DFT code (191 atoms): 1,064 s on 8 vCPUs (AMD EPYC).", "HSE06 relaxation and search for lower states of the perfect supercell, in the DFT code (190 atoms): 35 s on one H200.", "HSE06 relaxation and search for lower states, in the DFT code (191 atoms): 25 s on one H100.", "HSE06 saddle search and search for lower states, in the DFT code (191 atoms): 28 s on one H100.", "PBEsol relaxation and search for lower states of the perfect supercell, in the DFT code (190 atoms): 55 s on 8 vCPUs (AMD EPYC).", "PBEsol relaxation and search for lower states, in the DFT code (191 atoms): 71 s on 8 vCPUs (AMD EPYC).", "PBEsol saddle search and search for lower states, in the DFT code (191 atoms): 58 s on 8 vCPUs (AMD EPYC)."]}